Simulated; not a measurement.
{"formula": "HfCo2Zn", "space_group": "Fm-3m", "property": "magnetocrystalline anisotropy and orbital moments", "method": {"name": "r²SCAN with spin–orbit coupling, in the projected form, by second variation, summed by tetrahedra", "program": "dft", "known_error": "On 20 ferromagnetic metals in our tests, given their measured structures and orders, it had the measured easy direction for 16 and the anisotropy constant within a factor of two for 10, but another order can reverse its sign. r²SCAN has no unique form for spins that can tilt. On 60 random magnets with small cells, in the DFT code but with smearing, older PAW data and coarser k-meshes, the spin–orbit part in its multicollinear form, which we trust less, differed from the projected form's by a median of 21%, and had the other sign for 6. In the projected form, second variation came within 10% of self-consistent runs for 56 of the 58 of those that had both."}, "notes": ["With so heavy an element, second variation can be a third off a self-consistent result.", "The anisotropy is for 0 K, and includes the dipolar energy. We haven't tested the orbital moments against measurements.", "The remaining notes are on the crystal's structure and ground state.", "r²SCAN can give a metal moments that are too large, or that the real one lacks, and can choose the wrong order."], "caution": "The crystal's structure or ground state is in some doubt; see the notes after the results.", "values": {"anisotropy_constant_MJ_per_m3": 2.59, "anisotropy_energy_meV_per_magnetic_atom": 0.44, "easy_axis": "c", "direction_is_clear_of_the_k_point_error": true, "orbital_moments_μB": {"spins along c": {"Co": 0.065}, "spins along a": {"Co": 0.051}}}, "structure": {"cell": {"a": 6.009}, "sites": [["Hf", "4a", 0, 0, 0], ["Co", "8c", 0.25, 0.25, 0.25], ["Zn", "4b", 0.5, 0.5, 0.5]], "relaxed_in": "r²SCAN", "starting_structure": "a calculated one from the Open Quantum Materials Database"}, "ground_state": {"method": "r²SCAN", "program": "dft", "energy_above_hull_meV_per_atom": 0, "magnetic_order": "antiferromagnetic"}, "notes_on_the_results": {"notes": ["In the calculated order, spins are opposed in 1/3 of the Co–Co pairs at 3.00 Å and in 2/3 at 4.25 Å. The real crystal's pattern can be another.", "Spin–orbit coupling is added to the collinear state by second variation. In r²SCAN the spin moments within atomic spheres are Co ±1.23 μB.", "The easy axis is c. Spins at right angles to it, along a, cost 0.44 meV per magnetic atom more, so K = 2.59 MJ/m³, to within about 0.12 from the k-points and how they are summed. The order has less symmetry than the crystal, and this is for the domain whose spins are reversed by the shortest step along [011] and kept by that along [110].", "In meV per magnetic atom, the energy along a less that along c is made of +0.45 from spin–orbit coupling in second variation with smearing, +0.00 from removing the smearing and −0.01 from the dipolar fields between the atoms (without a sample's shape). Half the change in each element's spin–orbit energy is Hf +0.39, Co +0.12, Zn −0.05. That splits what two elements cause together equally between them, and would add up to the first part if second order were exact.", "Orbital moments are means over a site's atoms, projected on orthogonalised (Löwdin) atomic orbitals, in second variation, and positive where parallel to the atom's spin.", "The dipolar part is summed over the spin density of the run without spin–orbit coupling. It leaves out each atom's field on itself, taking an atom to be all the points that lie nearest to it.", "In its projected form, r²SCAN sees the spin density only along the direction that is being tested, so a tilt of the spins away from that direction has no exchange field.", "The finest k-mesh has 3,456 points. The directions' energies are summed on it by tetrahedra, which have no smearing but converge more slowly with the k-mesh. The density, the spin and orbital moments and the elements' shares have a Gaussian smearing of 0.1 eV. The PAW data and the cutoff, of 561 eV, are the defaults of the DFT code.", "The remaining notes are on the crystal's structure and ground state.", "In its magnetic order, a distortion strains the crystal by up to 2.1%, which is averaged out in the structure that is given."]}, "run_times": {"this_property": ["r²SCAN single point (8 atoms, 432 k-points, spin-polarised): 21 s on 4 vCPUs (Intel Xeon).", "NumPy and SciPy, dipolar sum over the spin density: 4 s on 4 vCPUs (Intel Xeon).", "r²SCAN single point with force-theorem magnetic anisotropy, continued from the converged state (8 atoms, 432 k-points, 3,456-point k-mesh for the non-self-consistent bands, spin-polarised): 3.2 min on 4 vCPUs (Intel Xeon).", "Together these used 14 vCPU-minutes."]}}